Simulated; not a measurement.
{"formula": "Mg6Ag5Au", "space_group": "Cmmm", "property": "electric field gradients and quadrupole couplings", "method": {"name": "r²SCAN", "program": "dft", "known_error": "In our tests on 74 crystals, 83 quadrupole couplings of various elements lay typically 10% from the measured ones, and within 25% four times in five, though small ones can be far off."}, "notes": ["Spin–orbit coupling is left out, which can move the gradients at and beside Au. In our tests it moved some heavy elements' by next to nothing, and Bi's in Bi₂Se₃ by over half."], "caution": "Some of these results are doubtful; see the notes after them.", "values": {"sites": null}, "structure": {"cell": {"a": 4.691, "b": 14.084, "c": 6.508}, "sites": [["Mg", "4k", 0, 0, 0.2555], ["Mg", "8n", 0, 0.3358, 0.251], ["Ag", "2b", 0.5, 0, 0], ["Ag", "4i", 0, 0.1666, 0], ["Ag", "4j", 0, 0.1711, 0.5], ["Au", "2c", 0.5, 0, 0.5]], "relaxed_in": "r²SCAN", "starting_structure": "a calculated one from the Alexandria database"}, "ground_state": {"method": "r²SCAN", "program": "dft", "energy_above_hull_meV_per_atom": 0, "magnetic_order": "none"}, "notes_on_the_results": {"notes": ["The gradients are for atoms at rest. Vzz is the tensor's principal value of largest size, in 10²¹ V/m², and η its asymmetry. C_Q is the size of eQVzz/h, for ¹⁹⁷Au, which has spin 3/2 and Q = +547 mb (Stone, IAEA, INDC(NDS)-0833, 2021). A site's number counts its element's sites in the structure's order. None is given as a value, since a gradient at Au didn't settle.", "The gradient at Au didn't settle, since its Vzz of about +1.02 changes by 1.63 on a coarser mesh of k-points.", "Vzz at other sites: Mg1 −0.22 (with η = 0.95, so of unsure sign), Mg2 +0.13, Ag1 −0.23 (with η = 0.91, so of unsure sign), Ag2 −0.71, Ag3 −0.73. Vzz at Ag is unsure, since it changes much with the k-points.", "At another element's site that isn't called unsure, a coarser mesh of k-points may change the gradient by up to a quarter, or by 0.04 × 10²¹ V/m² where it is small."]}, "run_times": {"this_property": ["r²SCAN single point with electric field gradients, 2 runs (12 atoms, 800 eV cutoff): 23 s (432 k-points) and 53 s (900 k-points) on 16 vCPUs (AMD EPYC)."]}}